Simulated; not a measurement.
{"formula": "Cu2SiSeS2", "space_group": "Imm2", "property": "a calculation that gave no result", "of": {"calculation": "a switching path"}, "method": {"name": "a switching path, for the crystal as relaxed in r²SCAN", "program": "The DFT code for the ground state"}, "notes": ["The remaining notes are on the crystal's structure and ground state.", "r²SCAN puts Cu's and Ag's filled d levels too high, so such a compound's gap is typically 0.6 to 1.1 eV too narrow, and can close."], "structure": {"cell": {"a": 3.745, "b": 11.056, "c": 5.371}, "sites": [["Cu", "4d", 0, 0.3252, 0], ["Si", "2a", 0, 0, 0.0602], ["Se", "2b", 0, 0.5, 0.2856], ["S", "4d", 0, 0.1631, 0.2632]], "relaxed_in": "r²SCAN", "starting_structure": "a calculated one, made by putting other elements into a structure from the Materials Project or the Crystallography Open Database and relaxing it with the learned potential PET-OMat"}, "ground_state": {"method": "r²SCAN", "program": "dft", "energy_above_hull_meV_per_atom": 5, "magnetic_order": "none"}, "notes_on_the_results": {"notes": ["The polarisation would be the change from a reference, a non-polar structure halfway to the reversed crystal, and each one that DFT was given couldn't be relaxed, or changed too far as it relaxed. The search found only far references, which take a large shear, or a shift of over 1.2 Å for some atom or 0.56 Å as a root mean square. A real crystal may well not switch by so long a route. Of three far references that were found, DFT was given only the nearest two."]}, "run_times": {"this_calculation": ["The learned potential PET-OMat, screening of polarisation-switching paths (6 atoms, 3 paths): 16 s on 4 vCPUs (AMD EPYC).", "r²SCAN relaxation, 4 runs (6 atoms): from 17 s (432 k-points, 5 steps) to 28 s (160 k-points, 14 steps) on 4 vCPUs (AMD EPYC), summing to 93 s.", "r²SCAN relaxation (6 atoms, 1,125 k-points, 5 steps): 21 s on 16 vCPUs (AMD EPYC).", "r²SCAN single point (6 atoms, 960 k-points): 14 s on 4 vCPUs (AMD EPYC).", "Together these used 14 vCPU-minutes."]}}